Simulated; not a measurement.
{"formula": "KTl2RuBr8", "space_group": "P2/m", "property": "electric field gradients and quadrupole couplings", "method": {"name": "r²SCAN+rVV10", "program": "dft", "known_error": "In our tests on 74 crystals, 83 quadrupole couplings of various elements lay typically 10% from the measured ones, and within 25% four times in five, though small ones can be far off."}, "notes": ["The gradients are for atoms at rest. Vzz is the tensor's principal value of largest size. A coupling is the size of eQVzz/h, for the isotope's tabulated quadrupole moment Q (Stone, IAEA, INDC(NDS)-0833, 2021). A site's number counts its element's sites in the structure's order.", "Spin–orbit coupling is left out, which can move the gradients at and beside Tl. In our tests it moved some heavy elements' by next to nothing, and Bi's in Bi₂Se₃ by over half.", "We haven't compared a gradient at Tl with measurement, so the known error doesn't cover it."], "caution": "Some of these results are doubtful; see the notes after them.", "structure": {"cell": {"a": 6.213, "b": 8.898, "c": 7.105, "beta": 110.8}, "sites": [["K", "1a", 0, 0, 0], ["Tl", "2k", 0, 0.251, 0.5], ["Ru", "1b", 0, 0.5, 0], ["Br", "2m", 0.3013, 0, 0.7042], ["Br", "2n", 0.2445, 0.5, 0.7916], ["Br", "4o", 0.2501, 0.3037, 0.2263]], "relaxed_in": "r²SCAN+rVV10", "starting_structure": "a calculated one from the Alexandria database"}, "values": {"sites": {"K": {"Vzz_1e21_V_per_m2": 1.28, "asymmetry": 0.88, "isotope": "39K", "quadrupole_coupling_size_MHz": 1.86, "highest_NQR_line_MHz": 1.05}, "Tl": {"Vzz_1e21_V_per_m2": 8.29, "asymmetry": 0.36}, "Ru": {"Vzz_1e21_V_per_m2": 10.4, "asymmetry": 0.19, "isotope": "101Ru", "quadrupole_coupling_size_MHz": 116, "highest_NQR_line_MHz": 34.6}, "Br1": {"Vzz_1e21_V_per_m2": 19.6, "asymmetry": 0.73, "Vzz_axis": "along b", "isotope": "79Br", "quadrupole_coupling_size_MHz": 146, "highest_NQR_line_MHz": 79.4}, "Br2": {"Vzz_1e21_V_per_m2": 18.5, "asymmetry": 0.52, "Vzz_axis": "towards a neighbouring Ru", "isotope": "79Br", "quadrupole_coupling_size_MHz": 138, "highest_NQR_line_MHz": 72.3}, "Br3": {"Vzz_1e21_V_per_m2": -28.8, "asymmetry": 0.63, "Vzz_axis": "at 90° to its shortest bond (to Ru)", "isotope": "79Br", "quadrupole_coupling_size_MHz": 215, "highest_NQR_line_MHz": 114}}}, "ground_state": {"method": "r²SCAN+rVV10", "program": "dft", "energy_above_hull_meV_per_atom": 70, "magnetic_order": "none"}, "notes_on_the_results": {"notes": ["By Löwdin's projections, Br1's p orbital along the axis of Vzz holds 1.66 electrons, and the two across it 1.86 each on average; Br2's p orbital along the axis of Vzz holds 1.62 electrons, and the two across it 1.77 each on average; Br3's p orbital along the axis of Vzz holds 1.94 electrons, and the two across it 1.67 each on average. These counts move charge from anions to cations, so they compare only between sites with like neighbours, and to about 0.03 electron. In our tests such counts followed large changes of a gradient, but not always those of about 10%.", "At K, Tl and Ru, a coarser mesh of k-points may change the gradient by up to a quarter, or by 0.04 × 10²¹ V/m² where it is small.", "Where the asymmetry is near 1, Vzz's sign and axis say little.", "The remaining notes are on the crystal's structure and ground state.", "The crystal's strongest bonds, judged by their lengths, formed layers before its relaxation, and now form a three-dimensional network.", "In our runs, under 1% of the halogen-rich crystals that began from a measured structure were metals without moments. So the real crystal may distort, split its valences or take moments, and have a gap, though HSE06 seldom opened one in such a metal's own structure."]}, "run_times": {"this_property": ["r²SCAN+rVV10 single point with electric field gradients, 2 runs (12 atoms): 22 s (252 k-points) and 32 s (540 k-points) on 16 vCPUs (Intel Xeon).", "r²SCAN+rVV10 single point (12 atoms, 252 k-points): 27 s on 16 vCPUs (Intel Xeon).", "Together these used 22 vCPU-minutes."]}}